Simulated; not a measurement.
{"formula": "FrRb4Br5", "space_group": "Immm", "property": "relaxed structure and formation energy", "method": {"name": "r²SCAN+rVV10", "program": "dft", "known_error": "On compounds with a large volume per atom in our tests, it missed measured formation enthalpies by 0.06 eV per atom and volumes by 1.7% on average."}, "notes": ["A learned potential took the relaxation's first steps, and DFT finished it. No distortion of lower symmetry was looked for, except any that an order of spins or orbitals brings, so the crystal may be unstable against one.", "The values with spin–orbit coupling rest on a further run, with no atom moved. All the others leave it out.", "The hull is built from a list of measured and predicted phases of these elements, in the same method. Most of those were relaxed by a learned potential and then loosely by DFT, which in a few left the potential's cell as it was.", "A label such as Rb1 counts that element's sites, in the structure's order.", "The formation energy is relative to bcc Fr (a calculated form, as the solid has never been made), bcc Rb and solid Br₂.", "Our list of phases has no other structure of this formula, so none was compared.", "Nearly all the compounds of Fr from which the hull is built are copies of like elements' compounds, so a missing competing phase is likelier than usual.", "Francium has no stable isotope, so this crystal is radioactive.", "The gap of a halide in r²SCAN+rVV10 is typically 25 to 35% too narrow, by our tests.", "With spin–orbit coupling a gap in r²SCAN+rVV10 is usually too narrow, so it needn't be nearer the real one than the gap without."], "values": {"formation_energy_eV_per_atom": -1.964, "energy_above_hull_meV_per_atom": 22, "band_gap_eV": 4.59, "gap_is_direct": false, "least_direct_gap_eV": 4.62, "density_g_per_cm3": 3.8, "volume_Å3_per_atom": 42.19, "magnetic_order": "none", "formation_energy_with_spin_orbit_eV_per_atom": -1.962, "band_gap_with_spin_orbit_eV": 4.42, "least_direct_gap_with_spin_orbit_eV": 4.48, "dimensions_of_bonding": 3, "is_polar": false, "nearest_neighbours_Å": {"Rb–Br": 3.39, "Fr–Br": 3.49}, "neighbours": {"Fr": "6 Br (2 at 3.49 and 4 at 3.64 Å) [FrBr₆ octahedron, angles 84 to 96°]", "Rb1": "6 Br (2 at 3.39, 2 at 3.43 and 2 at 3.50 Å) [RbBr₆ octahedron]", "Rb2": "6 Br (2 at 3.42, 2 at 3.49 and 2 at 3.50 Å) [RbBr₆ octahedron]", "Br1": "4 Rb at 3.49 Å and 2 Fr at 3.49 Å", "Br2": "4 Rb (2 at 3.39 and 2 at 3.50 Å) and 2 Fr at 3.64 Å", "Br3": "6 Rb (2 at 3.42, 2 at 3.43 and 2 at 3.50 Å)"}, "lowest_mixture_of_other_formulas": [{"formula": "RbBr", "space_group": "Pm-3m", "share_of_atoms": 0.8, "formation_energy_eV_per_atom": -1.985, "structure_is_from": "the Materials Project"}, {"formula": "FrBr", "space_group": "Pm-3m", "share_of_atoms": 0.2, "formation_energy_eV_per_atom": -1.992, "structure_is_by_analogy": true}], "energy_above_that_mixture_meV_per_atom": 22}, "structure": {"cell": {"a": 4.894, "b": 6.989, "c": 24.672}, "sites": [["Fr", "2a", 0, 0, 0], ["Rb", "4i", 0, 0, 0.2045], ["Rb", "4i", 0, 0, 0.3989], ["Br", "2d", 0.5, 0, 0.5], ["Br", "4j", 0.5, 0, 0.1092], ["Br", "4j", 0.5, 0, 0.302]], "relaxed_in": "r²SCAN+rVV10", "before_relaxation": {"source": "a guess, made by putting other elements into another crystal's structure, with its cell estimated from like compounds, by learned potentials and a fit to DFT's volumes", "space_group": "Immm", "cell": {"a": 4.989, "b": 7.08, "c": 25.003}, "sites": [["Fr", "2a", 0, 0, 0], ["Rb", "4i", 0, 0, 0.2027], ["Rb", "4i", 0, 0, 0.3997], ["Br", "2d", 0.5, 0, 0.5], ["Br", "4j", 0.5, 0, 0.1057], ["Br", "4j", 0.5, 0, 0.3021]]}}, "notes_on_the_results": {"notes": ["The RbBr in the mixture lies 3 meV per atom below its usual form, which is in space group Fm-3m (COD 9009737).", "The relaxed crystal is itself among the listed phases, one built by analogy with a form of CsRb₄Br₅.", "No moments survive from a start with parallel spins.", "The band gap is indirect, from the zone-boundary point k = (0.5, 0, 0.5) to Γ. The least direct gap lies at Γ. Here k is in the reciprocal axes of the conventional cell."]}, "run_times": {"relaxation_and_ground_state": ["The learned potential PET-MAD, first guess at the structure, which DFT may not use (10 atoms): 14 s on 4 vCPUs (AMD EPYC).", "r²SCAN+rVV10 single point, 2 runs (10 atoms): 35 s (15 k-points) and 74 s (25 k-points, spin-polarised) on 4 vCPUs (Intel Xeon).", "r²SCAN+rVV10 relaxation (10 atoms, 25 k-points, 6 steps): 2.9 min on 4 vCPUs (Intel Xeon).", "r²SCAN+rVV10 relaxation (10 atoms, 96 k-points, 2 steps): 12 s on 16 vCPUs (AMD EPYC).", "r²SCAN+rVV10 single point with band energies (10 atoms, 25 k-points, bands at 37 k-points): 17 s on 16 vCPUs (Intel Xeon).", "r²SCAN+rVV10 single point with band energies (10 atoms, 25 k-points, bands at 9 k-points): 45 s on 4 vCPUs (Intel Xeon).", "r²SCAN+rVV10+SOC single point with band energies, 2 runs (10 atoms, 15 k-points): 70 s (bands at 9 k-points) and 99 s (with a search for the band edges over many further k-points) on 16 vCPUs.", "Together these used 76 vCPU-minutes."]}}